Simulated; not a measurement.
{"material": "amorphous In₅₁Ge₂₉W₂₀ oxide", "nominal_atomic_percent": {"Ge": 9.85, "In": 17.32, "O": 66.04, "W": 6.79}, "how_its_cells_were_made": "The learned potential PET-MAD-S 1.6 cooled 6 melts of about 102 atoms (starting temperature 3300 to 3700 K) at 74 to 82 K/ps, with its pressure corrected to DFT's, to 45% of their starting temperature, and then to 300 K in a few ps. VASP, in r²SCAN+rVV10 without spin, then relaxed each glass's atoms and volume at 0 K. Springs kept the hot anions from pairing. So fast a quench leaves more disorder than a real glass has, and the composition may really crystallise or unmix.", "cell": "Number 5 of 6. One cell's values scatter about the glass's.", "atoms_in_the_cell": {"Ge": 10, "In": 18, "O": 68, "W": 7}, "structure": {"method": "A learned potential's quench, last relaxed in r²SCAN+rVV10 by our DFT code.", "cubic_cell_side_angstrom": 11.084, "positions_angstrom": {"Ge": [[4.61, 5.18, 1.46], [9.76, 7.05, 10.43], [0.75, 11.04, 7.14], [1.39, 9.5, 2.73], [9.65, 5.09, 3.66], [4.12, 7.86, 3.44], [9.58, 4.35, 8.27], [7.74, 5.58, 6.14], [4.69, 5.57, 5.92], [2.84, 10.21, 5.2]], "In": [[1.64, 6.12, 0.83], [10.06, 8.18, 4.9], [8.71, 8.76, 7.52], [1.71, 6.0, 4.48], [7.54, 9.76, 10.24], [3.57, 4.46, 9.27], [2.81, 3.32, 3.34], [8.02, 4.47, 0.45], [3.0, 2.55, 6.49], [10.96, 3.17, 5.81], [0.15, 9.92, 10.06], [3.01, 0.99, 9.51], [9.59, 9.58, 1.8], [5.54, 10.92, 7.16], [6.11, 2.67, 4.64], [8.59, 0.95, 6.94], [9.31, 1.76, 10.56], [7.28, 7.14, 1.89]], "O": [[9.38, 10.82, 10.87], [1.75, 6.78, 6.42], [4.68, 3.85, 2.57], [6.22, 0.26, 10.93], [8.99, 0.3, 2.66], [6.6, 10.6, 3.75], [0.68, 9.92, 1.14], [8.68, 9.76, 5.52], [4.47, 9.2, 8.25], [10.38, 7.7, 6.88], [3.64, 0.26, 6.28], [7.95, 7.26, 5.84], [2.76, 2.24, 0.15], [10.9, 9.39, 3.47], [10.76, 6.38, 4.05], [1.53, 10.84, 8.73], [8.27, 6.43, 10.99], [1.79, 3.88, 5.17], [2.16, 7.91, 3.1], [6.24, 4.79, 5.42], [8.58, 5.39, 2.35], [8.85, 4.64, 5.17], [2.63, 7.9, 0.07], [3.86, 8.83, 4.93], [6.0, 7.81, 3.62], [4.3, 6.88, 1.91], [1.97, 5.14, 2.63], [10.93, 7.22, 0.61], [9.36, 3.77, 9.95], [0.34, 1.4, 10.55], [7.98, 5.02, 7.77], [7.15, 7.83, 8.73], [7.85, 8.9, 0.98], [8.48, 8.27, 3.4], [10.23, 6.06, 9.06], [7.51, 10.41, 8.16], [10.17, 10.79, 7.65], [7.64, 1.83, 8.91], [0.91, 8.16, 8.91], [5.23, 3.32, 10.1], [6.17, 9.26, 6.09], [10.94, 4.89, 7.17], [4.98, 1.08, 8.74], [10.01, 2.44, 1.47], [1.37, 2.09, 2.44], [3.41, 10.52, 10.86], [3.37, 5.03, 0.23], [3.99, 4.47, 7.04], [1.1, 1.5, 6.4], [4.22, 9.33, 2.16], [6.72, 1.37, 6.14], [3.88, 6.19, 4.51], [9.7, 1.56, 4.9], [4.12, 2.47, 4.76], [7.42, 2.52, 0.34], [7.66, 2.68, 3.27], [9.5, 8.63, 9.64], [2.64, 2.74, 8.5], [6.26, 5.48, 1.01], [5.38, 6.91, 6.81], [0.73, 4.2, 0.3], [1.33, 9.79, 6.04], [5.48, 8.52, 10.59], [4.59, 6.35, 9.3], [9.66, 2.72, 7.43], [10.51, 3.57, 3.64], [1.85, 5.67, 8.96], [2.29, 10.75, 3.6]], "W": [[1.08, 2.52, 0.71], [6.25, 1.83, 10.04], [7.09, 9.18, 4.55], [0.76, 6.67, 7.93], [5.38, 7.69, 8.48], [3.98, 8.97, 0.41], [9.28, 1.95, 3.15]]}}, "density": {"method": "The volume that VASP's r²SCAN+rVV10 gave after the learned potential's quench.", "known_error": "It was 4% from the measured density (root mean square) in 45 oxide glasses and dense films.", "g_per_cm3": 6.3}, "thermal_conductivity": {"method": "Calculated by the harmonic theory of Allen and Feldman, in r²SCAN+rVV10 without spin, by our plane-wave PAW DFT code. That relaxed the cell's atoms again at its volume, to 0.003 eV/Å, and found its force constants by perturbation theory, at 500 eV and Γ. They were interpolated to 4×4×4 wavevectors, with the long-ranged forces of the Born charges. A mode's diffusivity sums its couplings to the others by the heat flux, and we gave that sum's delta function a Gaussian's standard deviation of 1 meV, which is four spacings of the lower half of the modes. The modes have Bose–Einstein statistics, and the structure is frozen at every temperature. Anharmonicity, the long free paths of sound waves, any electrons' heat and a film's interfaces are left out.", "known_error": "It usually reads low, and it failed its check on films. For about 55 bulk oxide glasses at room temperature, it gave a median 0.8 of the measured value, and 0.65 to 1.1 for eight in ten. About a quarter of those were measured as diffusivities, which we multiplied by our own heat capacities. For 19 oxide and nitride films the median was 0.8 too, but that range was 0.5 to 1.6, and it predicted the changes between one laboratory's films no better than assuming none. In–Zn and In–Ga–Zn oxides read 0.45 to 0.75, and no oxide of Hf or Zr could be checked. Other temperatures are nearly unchecked, and the cold values can be much lower still, as Si₃N₄'s was at 100 K.", "at_300_k_w_per_m_k": 0.644, "along_x_y_and_z_at_300_k_w_per_m_k": [0.672, 0.609, 0.652], "by_temperature_w_per_m_k": {"100 K": 0.383, "150 K": 0.491, "200 K": 0.561, "250 K": 0.61, "300 K": 0.644, "400 K": 0.688, "500 K": 0.713, "600 K": 0.729}}, "dielectric_response": {"method": "Perturbation theory in r²SCAN+rVV10 by our DFT code, on a shifted 2×2×2 mesh, with the ions' part from the harmonic modes at Γ. One soft mode can dominate that part in a cell.", "known_error": "These weren't themselves checked against measurements. In 356 oxide cells both constants were a median 2% above those of a method in VASP, whose static constant erred by about 25% against measured oxides. That one was 1.6 to 1.8 times too high for five of nine films with much La or Zr, and only 0.4 to 0.6 of the four highest measured constants, those of Nb₂O₅, SrTa₂O₆, LaLuO₃ and a bismuth borate.", "electronic_dielectric_constant": 3.9, "static_dielectric_constant": 14.8, "mean_born_charges_e": {"Ge": 3.53, "In": 3.52, "O": -1.98, "W": 5.15}}, "run_times": ["r²SCAN+rVV10 relaxation, perturbation theory with a field and Allen–Feldman sums in our DFT code (103 atoms): 700 s on 16 vCPUs (AMD EPYC)."]}